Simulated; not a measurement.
{"formula": "Y2SiO5", "space_group": "C2/c", "property": "the electronic and static permittivities, Born charges and optical vibrations at Γ", "method": {"name": "the dielectric response, starting from the crystal as relaxed in HSE06", "program": "our DFT code", "run_in": "HSE06", "as_run": ["Our DFT code calculated the response to a field and the vibrations at Γ by perturbation theory in HSE06, for the relaxed crystal. The force constants come from a coarser k-mesh than usual, and are corrected by the change that r²SCAN shows between the two."], "by_quantity": ["birefringence: HSE06, of the electrons alone, at long wavelengths; in size", "refractive index: HSE06, of the electrons alone, at long wavelengths"], "in_general": "Perturbation theory gives the electronic permittivity and, except in most magnets, the Born charges. Where it can't take the ground state's functional, another stands in. Harmonic vibrations give the ions' part. Against measurements, r²SCAN's electronic permittivity was typically 5% off (HSE06's 2%), at worst 31% high or 66% low, and the top frequency 3%. Across 120 crystals, r²SCAN's static permittivity was typically 4% off below 20, and 21% above. Our DFT code gives the electrons' response and force constants. A repeat uses VASP. Our own scripts take slopes where runs give only forces or Berry phases, impose symmetry and sum rules, find the modes, and apply Gonze and Lee's formulas."}, "notes": ["Our DFT code calculated the response to a field and the vibrations at Γ by perturbation theory in HSE06, for the relaxed crystal. The force constants come from a coarser k-mesh than usual, and are corrected by the change that r²SCAN shows between the two."], "values": {"electronic_permittivity": 3.15, "static_permittivity": 10.8, "refractive_index": 1.774, "birefringence": 0.022, "lowest_optical_vibration_at_Γ_in_cm⁻¹": 71, "highest_vibration_at_Γ_without_the_longitudinal_shift_in_cm⁻¹": 998, "highest_vibration_at_Γ_with_the_longitudinal_shift_in_cm⁻¹": 1051}, "structure": {"cell": {"a": 14.402, "b": 6.758, "c": 10.442, "beta": 122.14}, "sites": [["Y", "8f", 0.0369, 0.2441, 0.4676], ["Y", "8f", 0.1425, 0.118, 0.8374], ["Si", "8f", 0.1817, 0.4101, 0.3058], ["O", "8f", 0.0165, 0.0933, 0.8955], ["O", "8f", 0.0907, 0.4912, 0.1379], ["O", "8f", 0.1205, 0.2167, 0.3242], ["O", "8f", 0.203, 0.1477, 0.6762], ["O", "8f", 0.2012, 0.4268, 0.932]], "relaxed_in": "HSE06", "starting_structure": "a measured one from the Crystallography Open Database"}, "notes_on_the_results": {"notes": ["Electronic permittivity ε∞, with the ions held: 3.12 along b, and from 3.12 to 3.20 in the plane of a and c, with a mean of 3.15. Well below the gap and above the vibrations, the mean gives a refractive index of 1.774, and the birefringence is 0.022.", "Born charges in e, as means over directions, with their range over an element's sites: Y +3.67 to +3.71, Si +3.23, O −2.35 to −2.04.", "Static permittivity, with the ions free and the cell held: 10.7 along b, and from 9.48 to 12.1 in the plane of a and c, with a mean of 10.8. Of the 7.61 that the ions add to the mean, 1.30 comes from the vibration at 203 cm⁻¹ (kinetic energy 68% O and 25% Y) and 0.69 from that at 301 cm⁻¹ (80% O and 17% Y). The lowest vibration that adds 0.1 or more is at 71 cm⁻¹ (63% Y and 33% O), and adds 0.11. The polar vibrations' mean frequency, weighted by what each adds and taken over inverse squares, is 217 cm⁻¹.", "Optical vibrations at Γ, without the longitudinal shift, run from 71 to 998 cm⁻¹, and number 93. The lowest one's kinetic energy is 63% Y and 33% O, and the highest one's 59% O and 41% Si. With the field that a long polar wave brings, the highest frequency in any direction is 1051 cm⁻¹."]}, "run_times": {"this_calculation": ["Our DFT code, HSE06 DFPT Γ-point phonons with their ground state (32 atoms, 12 k-points): 49 min on 32 vCPUs (Intel Xeon).", "Our DFT code, r²SCAN DFPT Γ-point phonons with their ground state, 2 runs (32 atoms): 12 min (12 k-points) and 26 min (30 k-points) on 16 vCPUs (Intel Xeon).", "Our DFT code, HSE06 single point (32 atoms, 12 k-points): 80 s on 16 vCPUs (Intel Xeon).", "Our DFT code, HSE06 DFPT permittivity and Born charges with their ground state (32 atoms, 12 k-points): 7.4 min on 32 vCPUs (AMD EPYC).", "Together these used 41 vCPU-hours."]}}